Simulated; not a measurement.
{"formula": "SnB4O7", "space_group": "Pmn2_1", "property": "point defect", "of": {"defect": "N on O's site", "site": ["O", "4b", 0.2189, 0.8713, 0.2684]}, "method": {"name": "HSE06 supercell at one k-point, with the atoms held where r²SCAN left them after a search in PBEsol, and corrected for its size", "program": "VASP 6.6.1, with our DFT code for the band gap and the permittivities, and pydefect 0.10.1 for the correction", "known_error": "Only two deep acceptors' levels were checked, which were 0.06 and 0.13 eV deeper than measured; it binds localised holes less deeply than our study in r²SCAN, by up to 2 eV in the widest gaps."}, "notes": ["Only the nearest neighbours are listed, so longer bonds may be left out.", "The remaining notes are on the crystal's structure and ground state.", "The measured crystal that matches it was made under high pressure, and may be only metastable at normal pressure.", "The gap in r²SCAN is typically 20 to 30% too narrow, by our tests."], "caution": "Some of these results are doubtful; see the notes after them.", "values": {"host_band_gap_eV": 4.79, "stable_charges": [0, -1], "further_charges_may_be_stable": true, "transition_levels": [{"charges": "0/-1", "above_valence_band_eV": null, "below_conduction_band_eV": null}]}, "structure": {"cell": {"a": 10.872, "b": 4.451, "c": 4.237}, "sites": [["Sn", "2a", 0, 0.1705, 0], ["B", "4b", 0.1227, 0.6721, 0.445], ["B", "4b", 0.2489, 0.8238, 0.9143], ["O", "2a", 0, 0.768, 0.3361], ["O", "4b", 0.1382, 0.7273, 0.7744], ["O", "4b", 0.143, 0.3591, 0.3645], ["O", "4b", 0.2189, 0.8713, 0.2684]], "relaxed_in": "r²SCAN", "starting_structure": "a measured one from the Crystallography Open Database"}, "ground_state": {"method": "r²SCAN", "program": "our DFT code", "energy_above_hull_meV_per_atom": 0, "magnetic_order": "none"}, "notes_on_the_results": {"notes": ["Charges from +1 to −1 were calculated, in a supercell of 120 atoms whose images lie 9.6 Å apart. There, at one mean-value k-point, away from Γ, VASP relaxed ten defect structures with PBEsol, and then, with r²SCAN, the best at each charge that the defect held. A relaxation stops, often at its first step in the second functional, once it is predicted to gain under 4 meV more in the first or 8 meV in the second, and that gain is counted. One that runs out of steps may have up to 50 meV left. The size correction (after Kumagai and Oba) uses a static permittivity of 13 to 27 by axis. Of three sites it is on the one that is lowest at a charge of −1, by 0.63 and 0.81 eV in PBEsol. Its other charges were started only there, and on another site its levels may differ. Of the four sites that O has, only three were calculated.", "VASP then ran HSE06 on three of the defect's structures and on the perfect cell, with the atoms held. Those are the states that were stable in r²SCAN or might become so, and the hybrid hasn't tested any other charge. The valence-band top is the perfect cell's highest level, moved by r²SCAN's step from its k-point to the true top, and the gap of 4.8 eV is HSE06's by our DFT code. These values leave out spin–orbit coupling, which narrows the ground state's gap by 0.05 eV.", "As the Fermi level rises through the gap, the defect's charge goes from 0 to −1. (0/−1) isn't settled: at a charge of 0, the study in r²SCAN, with self-interaction taken out, traps its hole, and the hybrid binds it less than that study does, and by under 0.6 eV if at all, on a structure from that study. It isn't known whether the defect can turn positive.", "Counting from the valence-band top, the study from r²SCAN's energies, in the same gap, has (0/−1) at 1.13 eV. That study's energy at a charge of 0 isn't plain r²SCAN's, whose self-interaction tends to spread a carrier. The trapped hole's energy is taken from its orbital, as calculated in the same structure without that carrier.", "At a charge of −1, it has 3 B at 1.49 Å, where O had 3 B at 1.53 to 1.56 Å.", "With self-interaction taken out, the study in r²SCAN traps a hole 1.13 eV from the valence-band top, at a charge of 0. Methods can differ by half an eV or more on such a carrier, even on one structure.", "These further numbers aren't settled. A state at a charge of 0 isn't counted, since a carrier is bound less than in r²SCAN with its self-interaction taken out. If it is counted, then by HSE06's own states, at 0 and −1, (0/−1) lies 0.53 eV above the valence-band top.", "No starting structure put a second hole into the first one's distortion, so a state with two may lie lower than any here, which would deepen its level or add one.", "HSE06 often makes so wide a gap too narrow, by a few tenths of an eV or, in the widest, by over 2 eV, so levels may lie further from one edge or both than is given, and one just inside the true gap may be missed."]}, "run_times": {"this_property": ["Our DFT code, r²SCAN single point (24 atoms, 60 k-points): 15 s on 4 vCPUs (AMD EPYC).", "Our DFT code, HSE06 single point with band energies (24 atoms, 36 k-points, bands at 1 k-point): 51 s on 16 vCPUs (AMD EPYC).", "Our DFT code, r²SCAN single point with band energies (24 atoms, 147 k-points, bands at 4 k-points): 25 s on 4 vCPUs (AMD EPYC).", "Our DFT code, r²SCAN DFPT Γ-point phonons, permittivity and Born charges with their ground state (24 atoms, 60 k-points, further k-points of its own for the field's response): 56 s on 16 vCPUs (AMD EPYC).", "pydefect, finite-size charge corrections, 20 runs: 2 to 6 s each on 4 vCPUs (AMD EPYC), summing to 68 s.", "Its runs, timed or not, include those on the perfect crystal, and the semilocal search for the defect's structures."]}}